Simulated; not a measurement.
{"formula": "ZrTe", "space_group": "Pnma", "property": "relaxed structure and formation energy", "method": {"name": "r²SCAN", "program": "dft", "known_error": "On compounds other than oxides and halides in our tests, it missed measured formation enthalpies by 0.06 eV per atom and volumes by 1.6% on average. Its competing phases and elements may have used one too. Put on one zero, their energies agreed within 0.13 meV per atom in nine of ten, but about one magnetic run in fifty ended in another state."}, "notes": ["A learned potential took the relaxation's first steps, and DFT finished it. No distortion of lower symmetry was looked for, except any that an order of spins or orbitals brings, so the crystal may be unstable against one.", "The values with spin–orbit coupling rest on a further run, with no atom moved. All the others leave it out.", "The hull is built from a list of measured and predicted phases of these elements, in the same method. Most of those were relaxed by a learned potential and then loosely by DFT, which in a few left the potential's cell as it was.", "In our tests the cohesive energies of 22 transition metals missed by 0.4 eV per atom on average, and a compound carries its elements' errors in proportion.", "The states at the Fermi level are averaged over about 0.1 eV.", "The formation energy is relative to ω-Zr (lower in r²SCAN than its usual form) and trigonal Te.", "A real form can lie above another if it is made at high pressure or temperature. DFT can also misrank two forms, as r²SCAN puts rutile above anatase, and hcp Co above bcc."], "values": {"formation_energy_eV_per_atom": -1.014, "energy_above_hull_meV_per_atom": 25, "cohesive_energy_eV_per_atom": 4.99, "band_gap_eV": 0.0, "states_at_fermi_level_per_eV_per_atom": 0.37, "unenhanced_sommerfeld_coefficient_mJ_per_K2_per_mol_of_atoms": 0.88, "density_g_per_cm3": 7.33, "volume_Å3_per_atom": 24.79, "magnetic_order": "none", "formation_energy_with_spin_orbit_eV_per_atom": -1.005, "band_gap_with_spin_orbit_eV": 0.0, "states_at_fermi_level_with_spin_orbit_per_eV_per_atom": 0.38, "dimensions_of_bonding": 3, "is_polar": false, "nearest_neighbours_Å": {"Zr–Te": 2.88}, "neighbours": {"Zr": "6 Te at 2.88 to 3.10 Å and 2 Zr at 3.24 Å [ZrTe₆ octahedron, angles 77 to 112°]", "Te": "6 Zr at 2.88 to 3.10 Å"}, "lowest_mixture_of_other_formulas": [{"formula": "Zr5Te4", "space_group": "I4/m", "share_of_atoms": 0.562, "formation_energy_eV_per_atom": -0.961, "structure_is_from": "the Materials Project"}, {"formula": "Zr3Te4", "space_group": "P6_3/m", "share_of_atoms": 0.438, "formation_energy_eV_per_atom": -1.082, "structure_is_by_analogy": true}], "energy_above_that_mixture_meV_per_atom": 0}, "measured": ["Measured at an unlisted temperature: a = 7.392 Å, b = 3.772 Å and c = 6.943 Å (Örlygsson and Harbrecht, Journal of the American Chemical Society, 2001; COD 4115497). The relaxed volume is 2.4% larger. In the measured cell, the relaxed fractional coordinates put every atom within 0.03 Å of its measured place.", "Measured: volume 24.20 Å³/atom (293 K, diffraction)."], "structure": {"cell": {"a": 7.438, "b": 3.812, "c": 6.993}, "sites": [["Zr", "4c", 0.0076, 0.25, 0.1876], ["Te", "4c", 0.2087, 0.25, 0.5752]], "relaxed_in": "r²SCAN", "before_relaxation": {"source": "a measured one from the Crystallography Open Database", "space_group": "Pnma", "cell": {"a": 7.392, "b": 3.772, "c": 6.943}, "sites": [["Zr", "4c", 0.0083, 0.25, 0.1912], ["Te", "4c", 0.2091, 0.25, 0.5738]]}}, "notes_on_the_results": {"notes": ["Through its 6 Te, Zr shares faces with 2 Zr, edges with 6 Zr, and corners with 12 Zr (Zr–Te–Zr 125 to 140°).", "The crystal lies 25 meV per atom above another structure of this formula, a measured one (COD 1541211) in space group P-6m2. That structure has a formation energy of −1.039 eV per atom and 24.3 Å³ per atom, and is listed with 2 atoms in its primitive cell. On its own mesh of k-points, that structure's gap is zero in r²SCAN.", "The relaxed crystal is itself among the listed phases, one from the Materials Project, and the Materials Project or the COD lists a sample in its space group.", "No lower state came from starting with parallel or opposed spins."]}, "run_times": {"relaxation_and_ground_state": ["r²SCAN single point, 11 runs (8 atoms): from 11 s (192 k-points, light settings) to 32 s (168 k-points, spin-polarised, light settings) on 4 vCPUs (AMD EPYC), summing to 4.4 min.", "r²SCAN single point, 2 runs (16 atoms, spin-polarised, light settings): 9 s (96 k-points) and 13 s (90 k-points) on 16 vCPUs (AMD EPYC).", "r²SCAN relaxation (8 atoms, 192 k-points, 6 steps): 14 s on 16 vCPUs (AMD EPYC).", "r²SCAN single point with band energies (8 atoms, 224 k-points, bands at 222 k-points): 10 s on 16 vCPUs (AMD EPYC).", "r²SCAN single point with density of states (8 atoms, 108 k-points, 864-point k-mesh for the density of states): 22 s on 16 vCPUs (Intel Xeon).", "r²SCAN+SOC single point with density of states (8 atoms, 108 k-points, 864-point k-mesh for the density of states): 14 s on 16 vCPUs (AMD EPYC).", "Together these used 39 vCPU-minutes."]}}